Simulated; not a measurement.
{"formula": "Ba(OH)Br·2H2O", "space_group": "P4/nmm", "property": "band gap under pressure", "method": {"name": "r²SCAN+rVV10, from cells of slightly less and more volume with the shape and atoms relaxed, at 0 K", "program": "dft", "known_error": "In our tests of r²SCAN on nine mostly stiff crystals without moments, the gap's dE/d ln V was on average 1.0 eV from the measured one and its dE/dP 7 meV per GPa, though a soft crystal's error per GPa can be many times that."}, "notes": ["Its molecules, chains or layers are only weakly bound to one another, so the modulus, and any slope per GPa, is rough.", "The remaining notes are on the crystal's structure and ground state.", "The gap in r²SCAN+rVV10 is typically 20 to 30% too narrow, by our tests."], "structure": {"origin_choice": 2, "cell": {"a": 4.551, "c": 11.561}, "sites": [["Ba", "2c", 0.25, 0.25, 0.1933], ["O", "2c", 0.25, 0.25, 0.5614], ["O", "4f", 0.75, 0.25, 0.331], ["H", "2c", 0.25, 0.25, 0.4783], ["H", "8i", 0.25, 0.5707, 0.6178], ["Br", "2c", 0.25, 0.25, 0.9015]], "relaxed_in": "r²SCAN+rVV10", "starting_structure": "a measured one, of the deuterated compound, from the Crystallography Open Database"}, "values": {"gap_slope_with_pressure_meV_per_GPa": -47.4, "gap_slope_with_log_volume_eV": 1.4, "least_direct_gap_slope_with_log_volume_eV": 1.36, "hydrostatic_bulk_modulus_GPa": 29.6}, "ground_state": {"method": "r²SCAN+rVV10", "program": "dft", "energy_above_hull_meV_per_atom": 0, "band_gap_eV": 5.42, "magnetic_order": "none"}, "notes_on_the_results": {"notes": ["With 2% less and more volume (steps of 0.02 in ln V), and the shape and atoms relaxed, the pressure changes by +0.64 and −0.54 GPa, which is a bulk modulus of 29.6 GPa. Each 1% of volume changes a by 0.22% and c by 0.55%.", "The r²SCAN+rVV10 gap changes by −28 meV when squeezed and by +28 meV when stretched, so dE/d ln V is 1.40 eV and dE/dP is −47.4 meV per GPa.", "The least direct gap changes by −27 meV when squeezed and by +28 meV when stretched, so its dE/d ln V is 1.36 eV and its dE/dP is −45.9 meV per GPa."]}, "run_times": {"this_property": ["r²SCAN+rVV10 relaxation in a fixed cell, 7 runs (20 atoms, 192 k-points): from 7 s (1 step) to 20 s (7 steps) on 16 vCPUs (AMD EPYC), summing to 82 s.", "r²SCAN+rVV10 single point with band energies, 3 runs (20 atoms, 36 k-points, bands at 31 k-points): 5 to 8 s each on 16 vCPUs (AMD EPYC), summing to 20 s.", "Together these used 27 vCPU-minutes."]}}